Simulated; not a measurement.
{"formula": "LaMgSn", "space_group": "P6_3/mmc", "property": "optical response and colour of a metal", "method": {"name": "r²SCAN", "program": "dft", "known_error": "In our tests on 21 metals, its reflectance near 633 nm missed the measured one by 4 percentage points in the median, but by 19 to 28 in copper, TiN and AuAl₂, and in an earlier test by 38 in VN."}, "notes": ["The spectrum is that of independent particles, without local fields or spin–orbit coupling. The free electrons' damping isn't calculated, but taken as 0.1 eV. The transitions between bands are smeared by 0.1 eV, and their lifetimes, which would smooth peaks and dips, are left out.", "A reflectance is a flat surface's at normal incidence, and the colour is that of its mirror reflection in daylight. They and ε are means over polarisations. The film is free-standing and has that mean ε, and the sunlight is AM1.5G. The sphere is far smaller than the wavelength, and a value for a range is a mean over photon energy. The dip is the lowest clear local minimum from 390 to 750 nm, and its place is only rough.", "These are the figures of the magnetic order that is given, and can change much with that order. The plasma energy and colour can be far off if the moments are false. r²SCAN misplaces the f levels of La, so the transitions from or to them are unreliable.", "The lowest plasmon is taken as the first energy at which ε₁ rises through zero with an ε₂ under 2, or under 5 if that zero is sharp. The strongest peak of energy loss can lie far higher. Over 8 eV ε₁ often grazes zero, so the plasmon can be many eV wide, and another zero could have counted. Its energy hasn't been tested against measurement."], "caution": "The crystal's structure or ground state is in some doubt; see the notes after the results.", "values": {"unscreened_plasma_energy_of_free_electrons_eV": 2.97, "least_unscreened_plasma_energy_over_polarisations_eV": 2.62, "polarisation_of_plasmon_and_onset": "along c", "lowest_plasmon_eV": 12.59, "interband_onset_eV": null, "reflectance_percent": {"450 nm": 50, "550 nm": 42, "633 nm": 46, "650 nm": 47}, "permittivity_at_633_nm": {"ε1": 1.8, "ε2": 13}, "dip_in_reflectance": {"wavelength_nm": 550, "reflectance_percent": 42}, "interband_ε2": {"0.5 eV": 39, "0.75 eV": 25, "1 eV": 23, "1.25 eV": 29, "1.5 eV": 25, "2 eV": 12, "3 eV": 16, "5 eV": 8.5}, "colour_CIELAB": {"L*": 72, "a*": 4, "b*": -7, "C*": 8}, "sunlight_absorbed_by_an_opaque_piece_percent": 48, "daylight_through_a_10_nm_film_percent": 32, "width_of_hyperbolic_range_eV": 0.0, "absorption_of_a_small_sphere_in_water_um2_per_um3": {"400 to 700 nm": 14, "700 to 1350 nm": 6.0}, "mean_interband_ε2_from_800_to_2500_nm": 27}, "structure": {"cell": {"a": 4.984, "c": 7.768}, "sites": [["La", "2a", 0, 0, 0], ["Mg", "2c", "1/3", "2/3", 0.25], ["Sn", "2d", "1/3", "2/3", 0.75]], "relaxed_in": "r²SCAN", "starting_structure": "a calculated one from the Alexandria database"}, "ground_state": {"method": "r²SCAN", "program": "dft", "energy_above_hull_meV_per_atom": 39, "magnetic_order": "ferromagnetic", "kind_of_order_is_decided_in_this_method": false}, "notes_on_the_results": {"notes": ["The free electrons' plasma energy is 2.97 eV (2.6 across c and 3.6 along c). The plasmon is given for light polarised along c, where the crystal conducts best. That polarisation's ε₁ first rises through zero at 0.60 eV, but with an ε₂ of 25 that is too damped to count as a plasmon. The lowest zero that is sharp, or has little loss, is the plasmon at 12.59 eV.", "Up to 8 eV, the mean ε₂ of the transitions between bands has local peaks of 30 at 1.3 eV and 17 at 2.6 eV. For light polarised along c, the ε₂ of the transitions between bands is already over 1 at 0.3 eV, the lowest energy that is looked at, so no onset is given. A clear window, in which it stays under 1 just above the plasmon, is looked for only where the plasmon lies under 5 eV.", "At 633 nm, by axis, ε is 5.5 + 12i across c and −5.6 + 13i along c. Depending on the polarisation, it reflects 40% across c and 57% along c, a contrast of 17 points.", "The absorption of a small sphere of it in water has no strong, clear peak between 0.5 and 5 eV, but rises to 64 μm² per μm³ by 5 eV. The sphere's plasmon needs ε₁ near −3.5 and a small ε₂.", "From 1.44 eV to 2.14 eV, ε₁ is negative for one polarisation and positive for another, and that is the widest of several such stretches. But to count as hyperbolic it has to be larger in size than ε₂ in both, and no such range is 0.05 eV wide. Within that stretch it comes nearest at 1.95 eV, where ε is 5.4 + 12i across c and −5.9 + 13i along c.", "The remaining notes are on the crystal's structure and ground state.", "The crystal lies 39 meV per atom above another structure of this formula, one built by analogy with a form of PrMgSn, in space group I4/mmm.", "The magnetic order is undecided, since the lowest states are too close to rank with confidence. DFT often gives a metal weak moments that the real one lacks, so this one's may not be real."]}, "run_times": {"this_property": ["r²SCAN single point with independent-particle optics (6 atoms, 700 k-points, 106 bands, k·p interpolation between the k-points, spin-polarised): 3.3 min on 4 vCPUs (Intel Xeon)."]}}